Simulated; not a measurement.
{"material": "amorphous Si₈₇Al₁₃ oxynitride with 18% N", "family": "silicate glasses and oxynitrides", "design": {"base": "Si", "second": "Al", "second_percent": 13, "third": null, "third_percent": 0, "fourth": null, "fourth_percent": 0, "nitrogen": 18}, "nominal_atomic_percent": {"Al": 4.68, "N": 11.51, "O": 52.45, "Si": 31.35}, "method": "One cell of this glass, which learned potentials quenched from the melt and DFT then relaxed. One cell's values scatter about the glass's. Springs kept the hot anions from pairing. So fast a quench leaves more disorder than a real glass has, and the composition may really crystallise or unmix. VASP then calculated the cells in r²SCAN+rVV10 at one k-point, without spin. A cell counts as relaxed if no force is over 0.15 eV/Å. A learned potential proposes how the ions follow a strain or a field, and directions in which it slides are pinned. That can leave one cell's modulus a fifth too high. The moduli are Voigt's averages, an upper bound. Neighbours are counted within 1.32 times the cation's usual distance to its three nearest anions, and their means are over the cations. The mean bond length averages each kind of bond's median. The formation energy is from the elements' crystals and molecules, whose runs had their own cutoff and k-meshes, with no correction. The electrons' responses are plain r²SCAN's. The spectrum is of independent electrons on a finer mesh, with the empty bands raised by HSE06's shift. Tauc's line is fitted where α is 30,000 to 200,000 per cm, and no gap is given where it ends well below the cells' lowest transitions. The index is at 633 nm, from ε∞ in a finite field, with that spectrum's dispersion.", "check_against_measurements": {"summary": "Against measurements on dense films and bulk glasses of oxides and oxynitrides, this method's mean error, and its root-mean-square error in a change, were: density 1% low and 5% (45 cases); Young's modulus 18% low and 21% (29 cases); index 1% high and 3% (34 cases); dielectric constant κ 3% low and 37% (76 cases); Tauc gap 13% low and 23% (31 cases, and 1 with no value). Over amorphous materials of all sorts, they were 1% high and 2% for 50 bond lengths, and 1% high and 13% for 53 coordination numbers. No formation energy or thermal conductivity was compared.", "properties": {"density": {"bar": "met", "least_change_taken_as_resolved": "12%"}, "Young's modulus": {"bar": "missed, with an error in a change of 21% (23% among films), against a bar of 11% and 64% for predicting no change", "least_change_taken_as_resolved": "26%"}, "refractive index": {"bar": "missed, with an error in a change of 4.1% among films, against a bar of 3.5% and 19% for predicting no change", "least_change_taken_as_resolved": "7%"}, "dielectric constant κ": {"bar": "missed, with an error in a change of 37% (45% among films), against a bar of 15% and 90% for predicting no change", "least_change_taken_as_resolved": "57%"}, "Tauc gap": {"bar": "missed, with an error in a change of 23%, against a bar of 9% and 39% for predicting no change", "least_change_taken_as_resolved": "26%"}, "mean bond length": {"bar": "missed, with an error in a change of 2.7% among films, against a bar of 2% and 22% for predicting no change", "least_change_taken_as_resolved": "4%"}, "mean coordination number": {"bar": "missed, with an error in a change of 13% (15% among films), against a bar of 10% and 69% for predicting no change", "least_change_taken_as_resolved": "17%"}}}, "atoms_in_the_cell": {"Al": 4, "N": 12, "O": 52, "Si": 32}, "density_g_per_cm3": 2.345, "youngs_modulus_gpa": 96.673, "mean_coordination": 3.972, "mean_bond_length_angstrom": 1.66, "formation_energy_ev_per_atom": -2.535, "static_dielectric_constant": 4.652, "refractive_index": 1.562, "tauc_gap_ev": 5.256, "bulk_modulus_gpa": 61.545, "shear_modulus_gpa": 39.038, "electronic_dielectric_constant": 2.402, "hse06_gap_between_levels_at_gamma_ev": 3.951, "failures": [], "structure_from_the_learned_potential": {"cubic_cell_side_angstrom": 11.238, "positions_angstrom": {"Al": [[6.44, 1.029, 2.082], [2.783, 4.792, 1.096], [4.241, 0.303, 4.295], [8.592, 8.926, 10.466]], "N": [[6.04, 3.991, 3.278], [3.671, 4.137, 2.52], [3.562, 6.292, 8.664], [4.735, 3.983, 8.463], [8.992, 2.442, 6.498], [6.564, 6.534, 4.5], [7.671, 11.055, 1.703], [10.898, 8.728, 6.99], [1.222, 4.488, 8.778], [8.479, 7.195, 6.615], [7.899, 4.585, 5.962], [4.274, 4.26, 5.938]], "O": [[4.2, 2.094, 4.311], [10.818, 0.404, 7.349], [3.156, 10.297, 3.618], [8.845, 9.911, 7.278], [6.497, 10.946, 7.35], [5.373, 2.104, 1.432], [4.679, 9.061, 7.733], [9.76, 1.356, 0.765], [4.394, 10.917, 5.876], [10.515, 10.589, 5.066], [10.488, 8.455, 3.41], [0.479, 7.726, 1.054], [3.712, 1.732, 7.4], [3.09, 6.514, 0.247], [6.366, 6.09, 1.717], [2.043, 9.069, 8.093], [0.398, 2.934, 11.025], [7.68, 5.512, 10.636], [6.193, 2.439, 6.726], [10.246, 10.87, 2.509], [2.926, 3.801, 10.729], [1.363, 6.687, 7.177], [10.206, 3.809, 1.734], [6.188, 8.774, 2.943], [9.783, 5.12, 9.037], [5.946, 6.188, 7.124], [1.141, 5.249, 0.814], [4.541, 1.899, 9.952], [10.704, 4.566, 6.63], [8.313, 9.827, 4.011], [8.962, 3.319, 10.725], [3.489, 10.943, 9.153], [8.494, 5.397, 2.933], [1.982, 8.782, 5.538], [4.121, 7.867, 4.282], [7.756, 7.935, 0.388], [1.989, 1.843, 9.316], [10.652, 2.683, 8.542], [9.366, 8.033, 9.182], [5.919, 0.073, 3.476], [1.829, 7.905, 3.156], [11.081, 6.009, 3.032], [5.552, 6.846, 10.565], [1.168, 6.934, 9.823], [7.443, 9.934, 9.593], [6.138, 8.963, 5.575], [3.647, 8.608, 10.117], [10.098, 3.864, 4.265], [5.235, 4.184, 0.156], [9.642, 10.022, 0.066], [8.564, 0.907, 8.588], [7.571, 3.751, 8.577]], "Si": [[9.489, 3.932, 5.739], [0.333, 7.52, 2.691], [4.685, 2.958, 7.031], [10.87, 4.269, 8.196], [7.771, 10.752, 8.297], [4.452, 3.704, 4.166], [5.167, 3.674, 1.776], [5.424, 9.98, 6.618], [10.158, 2.86, 0.448], [7.297, 6.214, 6.095], [6.897, 5.509, 3.169], [10.362, 10.274, 6.628], [4.517, 3.508, 10.087], [1.329, 6.7, 0.164], [9.364, 8.095, 7.594], [7.548, 3.266, 7.009], [9.337, 11.101, 1.175], [3.467, 9.411, 8.728], [3.435, 1.253, 8.922], [9.774, 1.589, 7.737], [5.731, 8.004, 4.329], [7.079, 10.107, 3.023], [1.517, 3.244, 9.934], [1.848, 6.079, 8.592], [1.277, 8.3, 6.894], [4.605, 5.401, 7.491], [8.461, 4.473, 9.732], [9.915, 9.916, 3.74], [6.881, 6.631, 0.251], [2.789, 8.805, 4.125], [9.993, 4.81, 2.96], [4.043, 7.058, 10.179]]}}, "structure_relaxed_by_dft": {"cubic_cell_side_angstrom": 11.243, "positions_angstrom": {"Al": [[6.431, 0.968, 1.991], [2.782, 4.788, 1.098], [4.248, 0.311, 4.28], [8.622, 8.915, 10.464]], "N": [[6.038, 4.029, 3.298], [3.673, 4.126, 2.518], [3.563, 6.296, 8.676], [4.744, 3.992, 8.469], [8.991, 2.437, 6.498], [6.584, 6.55, 4.514], [7.677, 11.006, 1.669], [10.901, 8.734, 6.971], [1.217, 4.49, 8.779], [8.498, 7.192, 6.615], [7.897, 4.587, 5.973], [4.28, 4.27, 5.947]], "O": [[4.212, 2.093, 4.315], [10.823, 0.405, 7.357], [3.167, 10.297, 3.618], [8.85, 9.909, 7.289], [6.494, 10.946, 7.373], [5.47, 2.163, 1.403], [4.662, 9.068, 7.724], [9.749, 1.356, 0.785], [4.414, 10.934, 5.861], [10.49, 10.612, 5.066], [10.512, 8.451, 3.443], [0.476, 7.729, 1.067], [3.711, 1.739, 7.403], [3.081, 6.519, 0.245], [6.393, 6.084, 1.715], [2.031, 9.078, 8.095], [0.379, 2.933, 11.025], [7.643, 5.514, 10.611], [6.192, 2.435, 6.732], [10.247, 10.841, 2.492], [2.911, 3.811, 10.729], [1.368, 6.691, 7.181], [10.207, 3.805, 1.747], [6.18, 8.759, 2.942], [9.783, 5.122, 9.06], [5.952, 6.207, 7.131], [1.135, 5.245, 0.819], [4.534, 1.91, 9.962], [10.695, 4.573, 6.639], [8.308, 9.815, 3.999], [8.944, 3.328, 10.755], [3.488, 10.957, 9.145], [8.513, 5.41, 2.952], [1.983, 8.794, 5.539], [4.128, 7.866, 4.317], [7.809, 7.92, 0.394], [1.981, 1.849, 9.323], [10.639, 2.688, 8.549], [9.391, 8.027, 9.18], [5.9, 0.058, 3.413], [1.848, 7.892, 3.163], [11.098, 6.004, 3.048], [5.552, 6.9, 10.598], [1.16, 6.936, 9.832], [7.456, 9.909, 9.599], [6.155, 8.976, 5.585], [3.634, 8.619, 10.12], [10.106, 3.858, 4.276], [5.197, 4.232, 0.159], [9.676, 10.032, 0.026], [8.565, 0.898, 8.595], [7.577, 3.734, 8.583]], "Si": [[9.485, 3.933, 5.745], [0.346, 7.516, 2.707], [4.685, 2.965, 7.034], [10.866, 4.275, 8.204], [7.772, 10.746, 8.31], [4.456, 3.709, 4.174], [5.189, 3.713, 1.784], [5.425, 9.99, 6.62], [10.15, 2.858, 0.459], [7.305, 6.219, 6.107], [6.914, 5.521, 3.187], [10.367, 10.284, 6.628], [4.506, 3.523, 10.092], [1.321, 6.7, 0.169], [9.375, 8.101, 7.591], [7.547, 3.262, 7.01], [9.348, 11.088, 1.155], [3.455, 9.423, 8.729], [3.429, 1.263, 8.927], [9.773, 1.585, 7.743], [5.74, 8.008, 4.345], [7.076, 10.092, 3.004], [1.502, 3.249, 9.94], [1.848, 6.082, 8.601], [1.275, 8.303, 6.892], [4.612, 5.408, 7.497], [8.453, 4.469, 9.738], [9.912, 9.91, 3.741], [6.889, 6.641, 0.251], [2.8, 8.806, 4.131], [10.005, 4.809, 2.972], [4.042, 7.07, 10.188]]}}, "run_times": ["melt and quench on the learned potential PET-MAD-S 1.6 (with VASP's single points, to correct its pressure), 6 runs (97 to 100 atoms): 7,084 to 8,339 s each on 4 vCPUs (AMD EPYC).", "r²SCAN+rVV10 relaxation in VASP, 6 runs (97 to 100 atoms): 214 to 1,899 s each on 16 vCPUs (AMD EPYC).", "r²SCAN response to a field in VASP, 4 runs (97 to 100 atoms): 757 to 1,329 s each on 16 vCPUs (AMD EPYC, Intel Xeon).", "r²SCAN+rVV10 force constants in VASP, 4 runs (97 to 100 atoms): 547 to 1,158 s each on 16 vCPUs (AMD EPYC).", "r²SCAN+rVV10 elastic constants in VASP, 6 runs (97 to 100 atoms): 609 to 1,145 s each on 16 vCPUs (AMD EPYC).", "HSE06 levels in VASP, 4 runs (97 to 100 atoms): 92 to 154 s each on 16 vCPUs (AMD EPYC, Intel Xeon).", "r²SCAN optical spectrum in VASP, 4 runs (97 to 100 atoms): 398 to 680 s each on 16 vCPUs (AMD EPYC, Intel Xeon)."]}